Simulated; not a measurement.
{"formula": "TlV2O6", "space_group": "C2/m", "property": "orbital make-up of the electronic states", "method": {"name": "r²SCAN, with Löwdin's projections of the states", "program": "our DFT code", "known_error": "In our tests on 61 crystals, our DFT code and VASP agreed within 0.05 eV on a centre and 1 point on a share nine times in ten, but another choice of orbitals often changes a share by 10 to 60% of itself, and typically moves a centre by 0.1 eV, or by 0.3 for an early metal's d and 0.7 for a metal's p."}, "notes": ["Our DFT code projects the states on free atoms' orbitals, made orthogonal by Löwdin's method, and our own script averages over energy, so counts and shares are approximate.", "A shell's centre is the mean energy of the middle 80% of its filled states, over all its element's atoms, and its marks are the means around their 10% and 90% points. Its count includes its share of the bonds, so a formally empty shell has one too.", "What a shell has below the lowest energy that is counted, as in the 2s bands of N, O and F, is left out, so its count can be short.", "Energies are from the Fermi level, and states are counted down to −12 eV, or −17 for Tl 6s. A shell may have gaps between its marks, so its centre is a mean and needn't be a level. Weight in a distant band can pull a mark far out, and the centre too.", "Densities of states are of both spins, and are converged to about 5%, except beside narrow peaks and in dips. Those at the Fermi level are averaged over about 0.1 eV, so beside a steep edge they take in its tail.", "The rest of the states lies in shells that aren't named, such as most elements' outer s, or in no orbital, as between the atoms. Most metals' empty p shells aren't projected on, so their neighbours' counts and shares take in part of that weight.", "These states are calculated without spin–orbit coupling, which would split Tl 6p."], "structure": {"cell": {"a": 10.064, "b": 3.634, "c": 7.338, "beta": 103.6}, "sites": [["Tl", "2a", 0, 0, 0], ["V", "4i", 0.2301, 0, 0.6617], ["O", "4i", 0.0814, 0, 0.7109], ["O", "4i", 0.2473, 0, 0.397], ["O", "4i", 0.3528, 0, 0.868]], "relaxed_in": "r²SCAN", "starting_structure": "a calculated one from the Alexandria database"}, "values": {"filled_shells": {"Tl 6s": {"electrons_per_atom": 1.2, "centre_eV": -4.2, "lower_mark_eV": -6.9, "upper_mark_eV": -0.1}, "Tl 6p": {"electrons_per_atom": 0.6, "centre_eV": -4.9, "lower_mark_eV": -6.1, "upper_mark_eV": -3.0}, "V 3d": {"electrons_per_atom": 2.9, "centre_eV": -4.92, "lower_mark_eV": -6.7, "upper_mark_eV": -2.9}, "O 2p": {"electrons_per_atom": 4.7, "centre_eV": -4.07, "lower_mark_eV": -6.4, "upper_mark_eV": -2.4}}, "states_at_the_fermi_level_per_eV_per_atom": 0.38, "mean_states_per_eV_per_atom_in_ranges_from_the_fermi_level": {"−1.5 to 0 eV": 0.074, "−0.3 to 0 eV": 0.37, "0 to 0.3 eV": 0.34, "0 to 1.5 eV": 0.31}, "shares_at_the_fermi_level_percent": {"Tl 6s": 38, "V 3d": 33, "O 2p": 23, "Tl 6p": 1, "the rest": 6}, "states_at_the_fermi_level_per_eV_per_atom_of_its_element": {"Tl 6s": 1.3, "Tl 6p": 0.018, "V 3d": 0.56, "O 2p": 0.13}}, "ground_state": {"method": "r²SCAN", "program": "our DFT code", "energy_above_hull_meV_per_atom": 72, "magnetic_order": "none"}, "notes_on_the_results": {"notes": ["Within 1.5 eV of the Fermi level the density of states, per eV and atom and averaged over about 0.1 eV, is highest (0.83) at +1.40 eV. Unaveraged, it is under 0.002, as in a gap or a very light band, from about −2.13 to −0.28 eV."]}, "run_times": {"this_property": ["Our DFT code, r²SCAN single point with density of states (9 atoms, 500 k-points, 3,249-point k-mesh for the density of states): 59 s on 16 vCPUs (Intel Xeon)."]}}